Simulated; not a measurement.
{"formula": "Sr2TiIrO6", "space_group": "Fm-3m", "property": "relaxed structure and formation energy", "method": {"name": "r²SCAN", "program": "Our DFT code, and our DFT code for spin–orbit coupling, in r²SCAN's locally collinear form", "known_error": "On oxides and halides in our tests, it missed measured formation enthalpies by 0.07 eV per atom and volumes by 1% on average. Its competing phases and elements may have used any of our builds. Put on one zero, their energies agreed within 0.13 meV per atom in nine of ten, but about one magnetic run in fifty ended in another state."}, "notes": ["A learned potential took the relaxation's first steps, and DFT finished it. No distortion of lower symmetry was looked for, except any that an order of spins or orbitals brings, so the crystal may be unstable against one.", "The values with spin–orbit coupling rest on a further run, with no atom moved and the spins started along c. All the others leave it out. In our tests on six compounds, our DFT code and VASP differed by 0.01 eV per atom on average in the coupling's effect on the formation energy.", "The hull is built from a list of measured and predicted phases of these elements, in the same method. Most of those were relaxed by a learned potential and then loosely by DFT, which in a few left the potential's cell as it was.", "In our tests the cohesive energies of 22 transition metals missed by 0.4 eV per atom on average, and a compound carries its elements' errors in proportion.", "The states at the Fermi level are averaged over about 0.1 eV.", "Without a U, r²SCAN can turn an insulating oxide or halide with moments into a metal.", "The magnetic orders were compared without spin–orbit coupling, which is strong on Ir, and can change which is lowest.", "r²SCAN can give a metal moments that are too large, or that the real one lacks, and can choose the wrong order."], "caution": "Some of these results are doubtful; see the notes after them.", "structure": {"cell": {"a": 7.847}, "sites": [["Sr", "8c", 0.25, 0.25, 0.25], ["Ti", "4a", 0, 0, 0], ["Ir", "4b", 0.5, 0.5, 0.5], ["O", "24e", 0.2475, 0, 0]], "relaxed_in": "r²SCAN", "before_relaxation": {"source": "a calculated one from the Alexandria database", "space_group": "Fm-3m", "cell": {"a": 7.923}, "sites": [["Sr", "8c", 0.25, 0.25, 0.25], ["Ti", "4a", 0, 0, 0], ["Ir", "4b", 0.5, 0.5, 0.5], ["O", "24e", 0.2473, 0, 0]]}}, "values": {"formation_energy_eV_per_atom": -2.657, "energy_above_hull_meV_per_atom": 0, "cohesive_energy_eV_per_atom": 5.9, "band_gap_eV": 0.0, "states_at_fermi_level_per_eV_per_atom": 0.27, "unenhanced_sommerfeld_coefficient_mJ_per_K2_per_mol_of_atoms": 0.65, "density_g_per_cm3": 7.03, "volume_Å3_per_atom": 12.08, "magnetic_order": "ferromagnetic", "kind_of_order_is_decided_in_this_method": true, "net_moment_μB_per_formula_unit": 1.0, "formation_energy_with_spin_orbit_eV_per_atom": -2.672, "band_gap_with_spin_orbit_eV": 0.0, "states_at_fermi_level_with_spin_orbit_per_eV_per_atom": 0.32, "dimensions_of_bonding": 3, "is_polar": false, "nearest_neighbours_Å": {"Ti–O": 1.94, "Ir–O": 1.98, "Sr–O": 2.77}, "neighbours": {"Sr": "12 O at 2.77 Å [SrO₁₂ cuboctahedron]", "Ti": "6 O at 1.94 Å [TiO₆ octahedron]", "Ir": "6 O at 1.98 Å [IrO₆ octahedron]", "O": "1 Ti at 1.94 Å, 1 Ir at 1.98 Å (Ti–O–Ir 180°) and 4 Sr at 2.77 Å"}, "shortest_distances_of_other_pairs_Å": {"Sr–Ti": 3.4, "Sr–Ir": 3.4, "Sr–Sr": 3.92, "Ti–Ir": 3.92}, "lowest_mixture_of_other_formulas": [{"formula": "Sr4Ti3IrO12", "space_group": "P4/m", "share_of_atoms": 0.667, "formation_energy_eV_per_atom": -3.056, "structure_is_from": "OQMD"}, {"formula": "SrIrO3", "space_group": "Cmcm", "share_of_atoms": 0.333, "formation_energy_eV_per_atom": -1.845, "structure_is_by_analogy": true}], "energy_above_that_mixture_meV_per_atom": -4}, "notes_on_the_results": {"notes": ["Through its 12 O, Sr shares faces with 6 Sr, 4 Ti and 4 Ir, and corners with 12 Sr. Through its 6 O, Ti shares faces with 8 Sr, and corners with 6 Ir. Through its 6 O, Ir shares faces with 8 Sr, and corners with 6 Ti.", "The formation energy is relative to fcc Sr (ferromagnetic in r²SCAN, unlike the real metal; the moments lower that metal by about 8 meV per Sr atom), ω-Ti (lower in r²SCAN than its usual form), fcc Ir and O₂ molecules.", "Another structure of this formula, one built by analogy with a form of Sr₂FeIrO₆, in space group C2/m, lies 1 meV per atom below the crystal, which counts as a tie, and has nearly the same volume.", "The Ir ions lie on a symmetry axis and, by a rough count from the net moment, may have their d level partly filled. Uniform strains that split it led to no clearly lower state, but no run started from a Jahn–Teller distortion that alternates from ion to ion. So r²SCAN could have missed a gap that needs such a distortion, or an order of the orbitals or charges.", "Its electrons could fill whole bands, but these overlap the next by at least 1.85 eV.", "Spin–orbit coupling takes its largest spin moment from 0.45 to 0.05 μB.", "The run with the coupling was started afresh, and also from larger moments. The starts ended within 0.1 meV per atom of each other, and the first is given.", "With spin–orbit coupling, Ir's spin density can point many ways within each atom, and r²SCAN has no unique form for that. The run with it takes the locally collinear form, which follows the spin's direction at each point. The gap and Ir's spin can depend strongly on that choice, and on the code. The projected form, which is our DFT code's default and takes only the spin along one axis, tends to give narrower gaps, and the multicollinear form wider ones. None is known to be the most accurate. We haven't tested this form's energies or densities of states against another code."]}, "run_times": {"relaxation_and_ground_state": ["The learned potential PET-MAD, first guess at the structure, which DFT may not use (10 atoms): 12 s on 4 vCPUs (AMD EPYC).", "Our DFT code, r²SCAN single point, 17 runs: from 6 s (10 atoms, 6×6×6 k-mesh, light settings) to 22 s (20 atoms, 108 k-points, spin-polarised, light settings) on 4 vCPUs (AMD EPYC), summing to 3.2 min.", "Our DFT code, r²SCAN single point (20 atoms, 512 k-points, spin-polarised): 21 s on 16 vCPUs (AMD EPYC).", "Our DFT code, r²SCAN relaxation (10 atoms, 7×7×7 k-mesh, spin-polarised, 3 steps): 6 s on 16 vCPUs (AMD EPYC).", "Our DFT code, r²SCAN single point with band energies (10 atoms, 1,024 k-points, bands at 72 k-points, spin-polarised): 9 s on 16 vCPUs (AMD EPYC).", "Our DFT code, r²SCAN single point with band energies (10 atoms, 1,024 k-points, bands at 5 k-points, spin-polarised): 14 s on 4 vCPUs (AMD EPYC).", "Our DFT code, r²SCAN single point (10 atoms, 6×6×6 k-mesh, with the density of states on a finer mesh, spin-polarised): 69 s on 4 vCPUs (Intel Xeon).", "Our DFT code, r²SCAN+SOC single point, 2 runs (10 atoms, 6×6×6 k-mesh, with the density of states on a finer mesh): 2.5 to 4.8 min each on 4 vCPUs (Intel Xeon).", "Together these used 58 vCPU-minutes."]}}